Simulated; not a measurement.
{"formula": "ZrO2", "space_group": "Pca2_1", "property": "point defect", "of": {"defect": "Al on Zr's site"}, "method": {"name": "HSE06 supercell at one k-point, with the atoms relaxed from where r²SCAN left them after a search in PBEsol, and corrected for its size, with r²SCAN's changes of energy in a larger supercell of 192 atoms", "program": "VASP 6.6.1, with our DFT code for the band gap and the permittivities, and pydefect 0.10.1 for the correction", "known_error": "Only two deep acceptors' levels were checked, which were 0.06 and 0.13 eV deeper than measured; those tests had no larger supercell and no relaxation in the hybrid."}, "notes": ["Charges from +1 to −1 were calculated, in a supercell of 96 atoms whose images lie 10.6 Å apart. There, at one mean-value k-point, away from Γ, VASP relaxed 25 defect structures with PBEsol, and then, with r²SCAN, the best at each charge that the defect held. A relaxation stops, often at its first step in the second functional, once it is predicted to gain under 4 meV more in the first or 8 meV in the second, and that gain is counted. One that runs out of steps may have up to 50 meV left. The size correction (after Kumagai and Oba) uses a static permittivity of 22 to 28 by axis.", "This Al has no valence electron left to give once the defect's charge is −1, so at +1 the further holes are on the host's atoms, some of which may have formed a new bond. Only the nearest neighbours are listed, so longer bonds may be left out.", "The remaining notes are on the crystal's structure and ground state.", "The gap in r²SCAN is typically 20 to 30% too narrow, by our tests."], "caution": "Some of these results are doubtful; see the notes after them.", "values": {"host_band_gap_eV": 5.51, "stable_charges": [1, -1], "transition_levels": [{"charges": "+1/-1", "above_valence_band_eV": 1.37, "below_conduction_band_eV": 4.14}]}, "structure": {"cell": {"a": 5.287, "b": 5.073, "c": 5.098}, "sites": [["Zr", "4a", 0.0306, 0.2336, 0], ["O", "4a", 0.1342, 0.4323, 0.3582], ["O", "4a", 0.2294, 0.9637, 0.7512]], "relaxed_in": "r²SCAN", "starting_structure": "a calculated one from the Materials Project"}, "ground_state": {"method": "r²SCAN", "program": "our DFT code", "energy_above_hull_meV_per_atom": 17, "magnetic_order": "none"}, "notes_on_the_results": {"notes": ["VASP then relaxed the perfect cell and three of the defect's structures in HSE06, on the same lattice. The perfect cell's atoms moved by up to 0.02 Å, which gained 0.04 eV, and the defect's structures were given the same moves beforehand. The valence-band top is the perfect cell's highest level, moved by r²SCAN's step from its k-point to the true top. The gap of 5.51 eV is HSE06's by our DFT code on r²SCAN's structure, plus the 0.01 eV by which relaxing widened it at the cell's k-point.", "With r²SCAN, VASP also relaxed the states that are stable or nearly so in a larger supercell, of 192 atoms whose images lie 14.4 Å apart, and corrected them likewise. That changed their energies by 0.00 eV at +1, +0.02 eV at 0 and +0.02 eV at −1. HSE06 wasn't run in that cell, and its energies at those charges are given the same changes.", "As the Fermi level rises through the gap, the defect's charge goes from +1 to −1. (+1/−1) lies 1.37 eV above the valence-band top and 4.14 eV below the conduction-band bottom. It takes more than one electron at once (negative U), and there the charge 0 lies 0.29 eV higher.", "Counting from the valence-band top, the study from r²SCAN's energies, in HSE06's gap of 5.50 eV on r²SCAN's structure, has (+1/−1) at 1.22 eV.", "At a charge of −1, it has 6 O at 1.90 to 2.14 Å, where Zr had 7 O at 2.04 to 2.29 Å, and lies 0.3 Å off the site. At a charge of +1, it has 6 O at 1.83 to 2.24 Å, where Zr had 7 O at 2.04 to 2.29 Å, and lies 0.5 Å off the site, and one O atom has moved 1.0 Å off its site.", "The defect's own relaxation in HSE06 gained 0.04 eV at +1, 0.05 eV at 0 and 0.01 eV at −1.", "The following capture's numbers are only for information, and aren't settled, since one of its two states isn't counted as stable. At a charge of 0 the defect can capture an electron from the conduction-band bottom, which frees 4.43 eV. The atoms then move, by 2.7 amu^½ Å in mass-weighted distance, and give 1.55 eV to phonons, so the emission peaks at 2.88 eV. Of that relaxation, 0.34 eV is the correction for the cell's size, mostly for the ions' polarisation beyond it. The motion and its forces are only those within the cell. By the forces that set off that motion, the phonons' mean energy is 54 meV, and so the Huang–Rhys factor is 29. That makes the band 0.68 eV wide at half its height in the cold, and 0.77 eV at 300 K. The two states' parabolas cross 1.3 eV up, which is the classical barrier to capture without light. Any error in HSE06's gap passes into these energies. This capture is at the level (0/−1), 1.07 eV above the valence-band top and 4.43 eV below the conduction-band bottom. That isn't among the levels above, since the state at a charge of 0 misses being stable by 0.29 eV where it comes nearest. In that state, with one unpaired electron and 73% of the atoms' spin on one O, it has 6 O at 1.92 to 2.00 Å, where Zr had 7 O at 2.04 to 2.29 Å, and lies 0.3 Å off the site.", "HSE06 often makes so wide a gap too narrow, by a few tenths of an eV or, in the widest, by over 2 eV, so levels may lie further from one edge or both than is given, and one just inside the true gap may be missed.", "The remaining notes are on the crystal's structure and ground state.", "The crystal lies 17 meV per atom above another structure of this formula, a measured one (COD 2300296) in space group P2_1/c."]}, "run_times": {"this_property": ["Our DFT code, r²SCAN single point (12 atoms, 72 k-points): 4 s on 4 vCPUs (AMD EPYC).", "Our DFT code, HSE06 single point with band energies (12 atoms, 36 k-points, bands at 8 k-points): 55 s on 16 vCPUs (Intel Xeon).", "Our DFT code, r²SCAN single point with band energies (12 atoms, 128 k-points, bands at 4 k-points): 6 s on 4 vCPUs (AMD EPYC).", "Our DFT code, r²SCAN DFPT Γ-point phonons, permittivity and Born charges with their ground state (12 atoms, 72 k-points, further k-points of its own for the field's response): 13 s on 16 vCPUs (AMD EPYC).", "pydefect, finite-size charge corrections, 30 runs: 2 to 3 s each on 4 vCPUs, summing to 65 s.", "Its runs, timed or not, include those on the perfect crystal, and the semilocal search for the defect's structures."]}}